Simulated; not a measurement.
{"formula": "Sr3CaIrO6", "space_group": "R-3c", "property": "infrared spectrum", "method": {"name": "PBEsol+U (U = 2.5 eV on Ir), from the harmonic vibrations at Γ and the Born charges", "program": "dft", "known_error": "In our tests of r²SCAN on 200 measured infrared and Raman lines of 41 crystals, half of the frequencies were within 1.6% and nine in ten within 7%, soft ones worst, but no intensity was compared with a measurement; none of those tests was on a magnet or was in PBEsol+U."}, "notes": ["Those differ slightly, which adds to the error of any difference between the runs, and can by itself fail a check.", "By symmetry, the optical modes are 4A1g + 10Eg, seen in Raman spectra alone; 6A2u + 11Eu, seen in infrared spectra alone; and 5A1u + 6A2g, seen in neither.", "The magnetic order has less symmetry than the atoms, and the modes are averaged over its domains, so any splitting that it causes is left out.", "The lines are at their harmonic, transverse frequencies. Stability away from Γ wasn't calculated. Intensities are areas, averaged over directions and for a mole of the formula as it's written. A relative one has the largest as 100, and is null where symmetry forbids the line. Brackets give the direction of the field that is absorbed. Only the main shares of the kinetic energy are given. A line with no motion named may still stretch bonds.", "The remaining notes are on the crystal's structure and ground state.", "The ground state's two gaps alone don't show whether spin–orbit coupling has inverted the bands.", "The magnetic orders were compared without spin–orbit coupling, which is strong on Ir, and can change which is lowest.", "r²SCAN can choose the wrong magnetic order, or give one to a crystal that really has none."], "caution": "Some of these results are doubtful; see the notes after them.", "structure": {"cell": {"a": 9.743, "c": 11.459}, "sites": [["Sr", "18e", 0.3639, 0, 0.25], ["Ca", "6a", 0, 0, 0.25], ["Ir", "6b", 0, 0, 0], ["O", "36f", 0.0239, 0.1798, 0.3946]], "relaxed_in": "r²SCAN", "starting_structure": "a calculated one from the Materials Project"}, "values": {"infrared_active_lines": 17, "strongest_line_cm-1": null}, "ground_state": {"method": "r²SCAN", "program": "dft", "energy_above_hull_meV_per_atom": 0, "magnetic_order": "ferromagnetic"}, "notes_on_the_results": {"notes": ["In r²SCAN the gap is under 0.3 eV, so the crystal was relaxed again in PBEsol+U, with a U of 2.5 eV on Ir. These results are for that crystal, and the structure that is given is the one from which it began. The new cell is 2.0% smaller, and its gap on the k-mesh is 0.30 eV. In PBEsol+U the gap is only 0.29 eV, under the 0.3 eV that we ask of an infrared spectrum. So the spectrum's numbers are only as calculated, and none but the number of lines counts as a value.", "The second strongest line, at 484 cm⁻¹, is 91% as strong as the strongest, so a small error could make them change places.", "The Born charges, as means over directions and each element's atoms, are 2.65 for Sr, 2.31 for Ca, 2.72 for Ir and −2.16 for O.", "Spin–orbit coupling may invert the bands, and these values, which leave it out, could then be far off.", "The remaining notes are on the crystal's structure and ground state.", "A distortion to a lower symmetry strains the crystal by up to 0.8% and shifts atoms by up to 0.03 Å, which is averaged out in the structure that is given.", "Without a U, the gap in r²SCAN of a compound with moments on an open d shell can be several times too narrow."]}, "run_times": {"this_property": ["PBEsol+U single point, 9 runs (22 atoms, spin-polarised): from 12 s (16 k-points, light settings) to 30 s (32 k-points) on 4 vCPUs (AMD EPYC), summing to 2.9 min.", "PBEsol+U single point (22 atoms, 128 k-points, spin-polarised): 20 s on 16 vCPUs (AMD EPYC).", "PBEsol+U search for the lowest filling of the orbitals, 2 runs (22 atoms, 12 k-points, spin-polarised, light settings): 11 s to 2.0 min each on 4 vCPUs (AMD EPYC).", "PBEsol+U relaxation, 2 runs (22 atoms, spin-polarised): 23 s (128 k-points, 2 steps) and 31 s (54 k-points, 9 steps) on 16 vCPUs (AMD EPYC).", "PBEsol+U single point (22 atoms, 16 k-points, spin-polarised, light settings): 19 s on 4 vCPUs (AMD EPYC).", "PBEsol+U single point with band energies, 3 runs (22 atoms, 128 k-points, spin-polarised): from 22 s (bands at 26 k-points) to 32 s (bands at 131 k-points) on 16 vCPUs (AMD EPYC), summing to 78 s.", "PBEsol+U DFPT Γ-point phonons, permittivity and Born charges with their ground state (22 atoms, 128 k-points, 360-point k-mesh for the field's response in a reduced basis, spin-polarised): 43 min on 32 vCPUs (AMD EPYC).", "Together these used 24 vCPU-hours."]}}